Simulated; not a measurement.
{"material": "an amorphous solid of 20.0% Li₂O, 80.0% GeO₂ by moles", "nominal_atomic_percent": {"Ge": 26.67, "Li": 13.33, "O": 60.0}, "how_its_cells_were_made": "The learned potential PET-MAD-S 1.6 cooled 6 melts of about 100 atoms (starting temperature 3500 to 3900 K) at 95 to 110 K/ps, with its pressure corrected to DFT's, to 45% of their starting temperature, and then to 300 K in a few ps. VASP, in r²SCAN+rVV10 without spin, then relaxed each glass's atoms and volume at 0 K. Springs kept the hot anions from pairing. So fast a quench leaves more disorder than a real glass has, and the composition may really crystallise or unmix.", "cell": "Number 6 of 6. One cell's values scatter about the glass's.", "atoms_in_the_cell": {"Ge": 26, "Li": 12, "O": 58}, "structure": {"method": "A learned potential's quench, last relaxed in r²SCAN+rVV10 by our DFT code.", "cubic_cell_side_angstrom": 10.469, "positions_angstrom": {"Ge": [[8.41, 2.82, 3.22], [9.13, 3.01, 0.24], [5.77, 8.65, 6.33], [4.31, 4.14, 6.1], [1.96, 2.39, 4.96], [9.19, 5.94, 3.37], [1.43, 9.74, 4.14], [4.46, 6.35, 1.19], [7.07, 5.32, 9.65], [8.89, 9.05, 3.54], [5.51, 1.46, 2.59], [9.54, 4.22, 8.09], [7.06, 8.51, 9.21], [10.27, 6.58, 6.17], [2.7, 7.62, 6.05], [4.9, 1.28, 5.62], [9.16, 9.61, 6.47], [0.94, 8.02, 9.03], [3.22, 3.56, 1.2], [5.17, 6.47, 4.31], [5.14, 0.37, 10.17], [9.97, 2.19, 5.81], [9.48, 0.08, 9.42], [4.34, 4.97, 9.17], [1.98, 0.05, 9.83], [3.67, 9.52, 2.03]], "Li": [[0.63, 1.32, 1.99], [7.81, 0.51, 1.23], [6.36, 4.22, 1.89], [7.17, 1.67, 8.1], [3.93, 2.22, 8.46], [1.83, 5.39, 7.99], [1.88, 0.49, 6.93], [8.95, 7.61, 0.64], [2.02, 5.75, 3.8], [1.11, 6.25, 1.09], [0.61, 3.78, 2.65], [3.81, 8.12, 8.9]], "O": [[8.54, 7.47, 2.7], [3.5, 4.86, 7.5], [4.71, 2.88, 1.85], [5.97, 0.25, 1.24], [8.97, 10.31, 2.43], [1.38, 0.98, 3.8], [2.25, 9.27, 5.63], [3.76, 6.5, 9.85], [0.21, 5.19, 7.21], [9.0, 6.12, 5.11], [4.4, 0.11, 3.2], [7.85, 4.19, 0.34], [8.37, 5.43, 8.43], [10.3, 0.37, 5.96], [8.53, 2.01, 4.72], [1.84, 2.79, 1.74], [8.07, 4.57, 3.16], [3.07, 3.83, 4.84], [7.01, 8.15, 7.49], [4.26, 7.96, 6.96], [4.5, 8.1, 1.5], [3.19, 1.17, 5.55], [0.44, 0.62, 0.1], [5.58, 1.65, 9.19], [0.4, 9.7, 8.56], [3.5, 6.9, 4.54], [3.04, 5.32, 1.69], [1.16, 2.34, 6.59], [5.53, 5.13, 0.36], [5.46, 9.24, 9.44], [5.91, 4.81, 8.41], [7.15, 2.19, 2.19], [5.02, 2.67, 6.76], [9.67, 2.72, 1.89], [2.84, 0.72, 8.55], [5.54, 5.15, 5.4], [8.07, 9.33, 5.12], [10.32, 3.64, 9.58], [5.69, 10.4, 6.4], [8.4, 9.27, 10.13], [2.25, 8.77, 10.01], [9.8, 8.03, 7.06], [7.18, 7.04, 10.16], [6.05, 7.91, 4.77], [1.34, 6.62, 5.37], [5.75, 1.97, 4.28], [3.4, 3.63, 9.88], [2.11, 9.06, 2.63], [8.5, 1.51, 10.01], [8.97, 2.85, 7.18], [0.02, 8.71, 4.23], [8.46, 0.02, 7.87], [1.93, 7.31, 7.75], [3.47, 0.22, 0.59], [0.27, 5.64, 2.68], [0.35, 3.21, 4.46], [5.49, 5.97, 2.69], [0.08, 7.01, 10.09]]}}, "density": {"method": "The volume that VASP's r²SCAN+rVV10 gave after the learned potential's quench.", "known_error": "It was 4% from the measured density (root mean square) in 45 oxide glasses and dense films.", "g_per_cm3": 4.2}, "thermal_conductivity": {"method": "Calculated by the harmonic theory of Allen and Feldman, in r²SCAN+rVV10 without spin, by our plane-wave PAW DFT code. That relaxed the cell's atoms again at its volume, to 0.003 eV/Å, and found its force constants by perturbation theory, at 500 eV and Γ. They were interpolated to 4×4×4 wavevectors, with the long-ranged forces of the Born charges. A mode's diffusivity sums its couplings to the others by the heat flux, and we gave that sum's delta function a Gaussian's standard deviation of 1.3 meV, which is four spacings of the lower half of the modes. The modes have Bose–Einstein statistics, and the structure is frozen at every temperature. Anharmonicity, the long free paths of sound waves, any electrons' heat and a film's interfaces are left out.", "known_error": "It usually reads low, and it failed its check on films. For about 55 bulk oxide glasses at room temperature, it gave a median 0.8 of the measured value, and 0.65 to 1.1 for eight in ten. About a quarter of those were measured as diffusivities, which we multiplied by our own heat capacities. For 19 oxide and nitride films the median was 0.8 too, but that range was 0.5 to 1.6, and it predicted the changes between one laboratory's films no better than assuming none. In–Zn and In–Ga–Zn oxides read 0.45 to 0.75, and no oxide of Hf or Zr could be checked. Other temperatures are nearly unchecked, and the cold values can be much lower still, as Si₃N₄'s was at 100 K.", "at_300_k_w_per_m_k": 0.782, "along_x_y_and_z_at_300_k_w_per_m_k": [0.723, 0.826, 0.798], "by_temperature_w_per_m_k": {"100 K": 0.423, "150 K": 0.568, "200 K": 0.665, "250 K": 0.733, "300 K": 0.782, "400 K": 0.844, "500 K": 0.88, "600 K": 0.902}}, "dielectric_response": {"method": "Perturbation theory in r²SCAN+rVV10 by our DFT code, on a shifted 2×2×2 mesh, with the ions' part from the harmonic modes at Γ. One soft mode can dominate that part in a cell.", "known_error": "These weren't themselves checked against measurements. In 356 oxide cells both constants were a median 2% above those of a method in VASP, whose static constant erred by about 25% against measured oxides. That one was 1.6 to 1.8 times too high for five of nine films with much La or Zr, and only 0.4 to 0.6 of the four highest measured constants, those of Nb₂O₅, SrTa₂O₆, LaLuO₃ and a bismuth borate.", "electronic_dielectric_constant": 3.1, "static_dielectric_constant": 9.06, "mean_born_charges_e": {"Ge": 3.41, "Li": 1.11, "O": -1.76}}, "run_times": ["r²SCAN+rVV10 relaxation, perturbation theory with a field and Allen–Feldman sums in our DFT code (96 atoms): 472 s on 16 vCPUs (AMD EPYC)."]}